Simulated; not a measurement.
{"material": "amorphous Sn₄₃Ga₃₉In₁₈ oxide", "family": "amorphous oxide semiconductors", "design": {"base": "Sn", "second": "In", "second_percent": 18, "third": "Ga", "third_percent": 39, "fourth": null, "fourth_percent": 0}, "nominal_atomic_percent": {"Ga": 14.36, "In": 6.63, "O": 63.17, "Sn": 15.84}, "method": "One cell of this glass, which learned potentials quenched from the melt and DFT then relaxed. One cell's values scatter about the glass's. Springs kept the hot anions from pairing. So fast a quench leaves more disorder than a real glass has, and the composition may really crystallise or unmix. VASP then calculated the cells in r²SCAN+rVV10 at one k-point, without spin. A cell counts as relaxed if no force is over 0.15 eV/Å. A learned potential proposes how the ions follow a strain or a field, and directions in which it slides are pinned. That can leave one cell's modulus a fifth too high. The moduli are Voigt's averages, an upper bound. Neighbours are counted within 1.32 times the cation's usual distance to its three nearest anions, and their means are over the cations. The mean bond length averages each kind of bond's median. The formation energy is from the elements' crystals and molecules, whose runs had their own cutoff and k-meshes, with no correction. The electrons' responses are plain r²SCAN's. ε∞ is from our DFT code, by perturbation theory on a 3×3×3 mesh, with the cells as VASP had relaxed them. The ions' part of κ is VASP's, with Born charges from a finite field at one k-point. The spectrum is VASP's, of independent electrons on a 3×3×3 mesh, with the empty bands raised by HSE06's shift. Tauc's line is fitted where α is 30,000 to 200,000 per cm, and no gap is given where it ends well below the cells' lowest transitions. The index is at 633 nm, from our DFT code's ε∞, with that spectrum's dispersion.", "check_against_measurements": {"summary": "Against measurements on dense films and bulk glasses of oxides and oxynitrides, this method's mean error, and its root-mean-square error in a change, were: density 1% low and 5% (45 cases); Young's modulus 18% low and 21% (29 cases); index 1% high and 3% (34 cases); dielectric constant κ 3% low and 37% (76 cases); Tauc gap 13% low and 23% (31 cases, and 1 with no value). Over amorphous materials of all sorts, they were 1% high and 2% for 50 bond lengths, and 1% high and 13% for 53 coordination numbers. No formation energy or thermal conductivity was compared. Those cases had ε∞ from VASP's finite field at one k-point, so the index and κ with our DFT code's ε∞ haven't been compared with measurements.", "properties": {"density": {"bar": "met", "least_change_taken_as_resolved": "12%"}, "Young's modulus": {"bar": "missed, with an error in a change of 21% (23% among films), against a bar of 11% and 64% for predicting no change", "least_change_taken_as_resolved": "26%"}, "refractive index": {"bar": "missed, with an error in a change of 4.1% among films, against a bar of 3.5% and 19% for predicting no change", "least_change_taken_as_resolved": "7%"}, "dielectric constant κ": {"bar": "missed, with an error in a change of 37% (45% among films), against a bar of 15% and 90% for predicting no change", "least_change_taken_as_resolved": "57%"}, "mean bond length": {"bar": "missed, with an error in a change of 2.7% among films, against a bar of 2% and 22% for predicting no change", "least_change_taken_as_resolved": "4%"}, "mean coordination number": {"bar": "missed, with an error in a change of 13% (15% among films), against a bar of 10% and 69% for predicting no change", "least_change_taken_as_resolved": "17%"}}}, "atoms_in_the_cell": {"Ga": 15, "In": 7, "O": 65, "Sn": 16}, "density_g_per_cm3": 6.345, "youngs_modulus_gpa": 127.998, "mean_coordination": 5.553, "mean_bond_length_angstrom": 2.035, "formation_energy_ev_per_atom": -1.865, "static_dielectric_constant": 14.818, "refractive_index": 2.081, "bulk_modulus_gpa": 118.84, "shear_modulus_gpa": 48.466, "electronic_dielectric_constant": 4.151, "hse06_gap_between_levels_at_gamma_ev": 2.759, "failures": [], "structure_from_the_learned_potential": {"cubic_cell_side_angstrom": 10.812, "positions_angstrom": {"Ga": [[10.728, 9.638, 2.201], [7.544, 5.847, 4.988], [5.173, 3.76, 0.133], [2.255, 3.048, 10.03], [6.443, 0.46, 6.249], [4.178, 6.224, 8.724], [0.832, 2.232, 6.79], [7.04, 8.182, 2.848], [10.657, 4.691, 5.097], [1.019, 5.254, 8.393], [8.637, 9.064, 10.613], [5.533, 3.246, 4.444], [9.5, 6.623, 2.301], [9.663, 2.601, 9.395], [2.937, 4.091, 2.229]], "In": [[0.207, 4.638, 0.586], [0.638, 1.835, 3.098], [2.888, 10.067, 2.751], [4.905, 6.125, 3.313], [6.858, 6.339, 0.155], [9.14, 0.094, 7.659], [1.342, 8.3, 7.498]], "O": [[0.528, 7.105, 8.996], [5.838, 7.77, 4.33], [3.895, 2.975, 5.393], [7.141, 1.007, 8.154], [10.515, 9.263, 0.354], [2.006, 0.804, 6.695], [8.311, 7.658, 1.036], [6.62, 2.517, 5.949], [10.802, 2.68, 5.105], [10.65, 5.949, 3.692], [0.462, 2.506, 10.552], [7.027, 2.534, 3.444], [3.537, 6.66, 5.053], [5.424, 2.497, 9.572], [6.251, 9.415, 6.639], [6.53, 4.49, 1.16], [10.616, 10.771, 3.781], [3.383, 7.482, 9.918], [4.634, 4.449, 7.611], [8.013, 6.728, 6.556], [5.251, 7.106, 7.414], [7.844, 6.526, 3.311], [4.785, 10.129, 1.86], [2.921, 6.009, 2.415], [4.569, 3.993, 2.984], [10.528, 9.613, 6.75], [1.74, 4.809, 4.878], [2.412, 1.303, 9.496], [10.141, 4.507, 9.306], [1.658, 9.679, 9.274], [2.698, 8.979, 0.949], [9.792, 0.559, 9.605], [3.547, 9.733, 4.781], [5.427, 0.8, 4.5], [0.933, 7.635, 5.565], [5.928, 5.024, 4.896], [6.135, 8.117, 9.922], [1.886, 4.846, 10.03], [8.223, 2.439, 10.576], [5.173, 5.379, 10.027], [1.83, 3.591, 7.553], [1.195, 3.643, 2.219], [4.662, 0.903, 7.077], [4.803, 10.484, 9.821], [6.2, 1.783, 1.182], [10.021, 2.1, 7.599], [9.381, 2.272, 2.844], [7.48, 9.908, 3.202], [9.155, 4.853, 1.442], [3.298, 9.053, 7.309], [8.443, 9.172, 8.733], [1.039, 0.307, 1.547], [7.976, 6.56, 9.171], [8.311, 0.55, 5.68], [9.641, 8.42, 3.181], [7.815, 3.798, 8.181], [5.608, 7.443, 1.667], [2.604, 1.198, 3.562], [1.353, 8.665, 3.223], [0.388, 6.686, 1.119], [8.761, 4.348, 5.125], [7.471, 10.338, 0.43], [3.483, 3.246, 0.623], [2.596, 6.126, 7.613], [10.603, 5.358, 6.876]], "Sn": [[0.752, 0.344, 10.387], [8.625, 2.337, 4.804], [6.062, 3.067, 7.77], [10.587, 9.101, 4.849], [3.388, 10.75, 8.383], [6.629, 0.912, 10.14], [6.97, 7.989, 8.027], [8.886, 5.386, 7.897], [7.976, 3.182, 1.632], [4.625, 8.777, 0.245], [6.229, 0.45, 2.658], [1.73, 6.696, 3.902], [4.604, 8.327, 5.836], [3.511, 0.939, 5.325], [1.456, 7.827, 10.651], [3.171, 4.679, 6.261]]}}, "structure_relaxed_by_dft": {"cubic_cell_side_angstrom": 10.782, "positions_angstrom": {"Ga": [[10.684, 9.605, 2.203], [7.481, 5.853, 4.985], [5.163, 3.709, 0.19], [2.273, 3.063, 9.905], [6.432, 0.465, 6.233], [4.172, 6.18, 8.714], [0.836, 2.229, 6.776], [7.064, 8.15, 2.834], [10.618, 4.678, 5.071], [1.019, 5.254, 8.366], [8.607, 9.062, 10.593], [5.506, 3.196, 4.423], [9.476, 6.586, 2.279], [9.622, 2.601, 9.371], [2.913, 4.077, 2.206]], "In": [[0.229, 4.618, 0.57], [0.633, 1.833, 3.085], [2.865, 10.052, 2.729], [4.916, 6.084, 3.287], [6.847, 6.306, 0.167], [9.116, 0.094, 7.646], [1.349, 8.254, 7.463]], "O": [[0.494, 7.089, 8.962], [5.904, 7.688, 4.369], [3.867, 2.964, 5.396], [7.134, 1.006, 8.139], [10.476, 9.234, 0.353], [1.989, 0.779, 6.67], [8.272, 7.657, 1.055], [6.615, 2.507, 5.941], [10.778, 2.679, 5.094], [10.62, 5.923, 3.664], [0.48, 2.51, 10.492], [7.028, 2.535, 3.426], [3.534, 6.648, 5.019], [5.382, 2.489, 9.532], [6.244, 9.39, 6.624], [6.511, 4.491, 1.212], [10.586, 10.741, 3.793], [3.376, 7.45, 9.893], [4.61, 4.444, 7.606], [8.009, 6.743, 6.541], [5.25, 7.07, 7.397], [7.813, 6.444, 3.272], [4.771, 10.1, 1.85], [2.921, 5.997, 2.39], [4.549, 3.952, 2.961], [10.488, 9.569, 6.75], [1.738, 4.795, 4.865], [2.42, 1.288, 9.449], [10.121, 4.502, 9.276], [1.643, 9.643, 9.242], [2.679, 8.968, 0.933], [9.76, 0.559, 9.595], [3.58, 9.704, 4.741], [5.4, 0.86, 4.456], [0.917, 7.608, 5.535], [5.878, 4.982, 4.912], [6.128, 8.095, 9.905], [1.911, 4.875, 9.998], [8.182, 2.437, 10.557], [5.171, 5.332, 10.021], [1.849, 3.567, 7.589], [1.162, 3.652, 2.234], [4.652, 0.894, 7.053], [4.795, 10.439, 9.786], [6.124, 1.807, 1.165], [9.983, 2.099, 7.572], [9.364, 2.263, 2.832], [7.453, 9.888, 3.228], [9.134, 4.843, 1.396], [3.303, 9.012, 7.276], [8.405, 9.164, 8.719], [1.034, 0.312, 1.545], [7.968, 6.549, 9.164], [8.301, 0.535, 5.659], [9.571, 8.385, 3.197], [7.795, 3.81, 8.155], [5.584, 7.428, 1.676], [2.593, 1.203, 3.548], [1.341, 8.634, 3.196], [0.383, 6.665, 1.11], [8.718, 4.342, 5.122], [7.436, 10.339, 0.468], [3.441, 3.215, 0.602], [2.584, 6.131, 7.574], [10.583, 5.352, 6.847]], "Sn": [[0.763, 0.356, 10.356], [8.607, 2.333, 4.804], [6.046, 3.073, 7.75], [10.517, 9.069, 4.849], [3.38, 10.702, 8.349], [6.579, 0.909, 10.106], [6.951, 7.969, 8.013], [8.876, 5.394, 7.878], [7.972, 3.189, 1.639], [4.608, 8.74, 0.25], [6.218, 0.45, 2.626], [1.725, 6.678, 3.875], [4.613, 8.292, 5.811], [3.496, 0.932, 5.307], [1.446, 7.803, 10.611], [3.181, 4.69, 6.227]]}}, "run_times": ["r²SCAN response to a field in our DFT code, 4 runs (98 to 103 atoms): 28 to 34 s each on one H100."]}